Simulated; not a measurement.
{"what": "The passage of one H₂O molecule from the gas through graphene with a 16-atom hole (four rings, fused as in pyrene) whose 10 rim atoms each carry one F.", "series": ["Gases through graphene with a 16-atom hole (four rings, fused as in pyrene) whose 10 rim atoms each carry one F (the gas changes)", "H₂O through openings in graphene (the opening changes)"], "method": "Plane-wave PAW DFT in VASP 6.6.1, with Gaussian smearing of 0.05 eV, and a correction of the energy for the cell's dipole. Structures, and every value that names no other method, are from r²SCAN+rVV10 on a shifted 2×2 k-mesh, at its own lattice constant. Structures, paths and vibrations are on quicker settings (450 eV, coarser grids and softer datasets), and the values under energies are single points at 500 eV. At each minimum and top the next lower total moment was tried too. So was the next higher, if the free guest and the empty sheet have that much, if moments were opposed, or if the gap for turning a spin was under 1.2 eV. Where a low-lying state had two or more unpaired electrons on separate atoms, one start with those opposed was tried as well. The values of HSE06+D3(BJ), rev-vdW-DF2, RPBE+D3(0) are single points at those structures, from r²SCAN+rVV10's lowest spin state and any of another total within 0.4 eV, and not their own minima or saddles. D3 is added by the library dftd3, with no three-body term. Each value under energies includes the change that r²SCAN+rVV10 gave on a shifted 4×4 k-mesh. The periodic cell is neutral, with one guest, and the sheet free-standing, with no substrate or field. Spin is collinear, with no spin–orbit coupling. Energies are static, with no zero-point or thermal terms, except where they say so.", "search": "The learned potential PET-MAD-S 1.6 proposed the structures. It relaxed the gas from 36 random places and turns within the sheet, each at a fixed height and within 3.1 Å of the defect's middle, and from ten above it. From 1 of the lowest of those in which the gas and the sheet stayed whole, it pulled the gas out to both sides, which gave 1 whole way through. r²SCAN+rVV10 followed the lowest from end to end, by our own optimiser: each image was relaxed across the path, with a spring to its proposed place, and the saddles of any highest humps were then converged with no spring. A saddle's order was tested only in the gas's own vibrations. Minima were relaxed in r²SCAN+rVV10 with every atom free and the cell fixed. No way was tried on which the gas comes out in pieces or changes atoms with the sheet, and reactions weren't searched for, so a lower route or minimum may exist.", "lab_check": "This kind missed four of its five marks against measurements, in r²SCAN+rVV10, one of them only for want of two rates. The barriers out of bilayer silica's cage for Ar, Kr and Xe are 1% under, 11% over and 22% over those that we infer from release temperatures on Ru (Zhong et al., Adv. Funct. Mater. 29, 1806583), so their rise from Ar to Xe is 57% too steep. Ten wells on graphene are 19% deeper in all than values scaled from graphite's, and neon's twice as deep. Three wells' heights are within 4%. Of twelve measured limits on rates through perfect sheets, ten are met, and for two we have no rate. We found no measured barrier for a known vacancy, boundary or hole, so those are unchecked.", "known_errors": "The search can miss a lower path or minimum. Eight random cases were searched again, harder and from another seed: seven gave the same within 2 meV, and one a top 16% higher. In cells 1.8 times as large, three cases on graphene and h-BN had tops and wells within 7%. The other functionals are at the main one's lattice constant, so part of their spread is strain. In graphene and h-BN, RPBE gains about 0.8 eV for each Å by which the sheet's bonds lengthen in all, which can be most of a low barrier, and rev-vdW-DF2 a third of that. On the chalcogenides that turns the relaxations' noise into up to 0.01 eV, or all of helium's well. ", "definitions": "Energies count from the free, relaxed gas and the empty sheet, unless they say otherwise. The path runs from above the sheet to below it. A height is that of the gas's centre of mass over the sheet's middle plane, as that lies about the opening. A well is a minimum in which the gas is whole, and none of its atoms lies within 1.2 times their covalent radii's sum of one of the sheet's. A minimum that fails that test counts as bonded, but for a noble gas's. The energy that is simply called the well's is that of the lowest before the path's first hump, or where the faces are alike, of any deeper one after its last, whose mirror image would come first. One within the opening is any between the first and last humps, and can lie outside the sheet. The contacts are the shortest, and the tightest for the atoms' covalent radii, and needn't be whole shells. An element's widening is the mean move, away from the gas and within the sheet's plane, of its atom that is nearest to the gas and any up to 0.3 Å further. A tilt is the angle of the line from its O to the mean of its H from the upward normal.", "empty_sheet": {"cell": "C112F10", "lattice_constant_A": 2.456, "faces_are_alike": true, "widest_straight_channel_radius_to_the_nuclei_A": 2.82, "buckling_A": 1.07, "cell_moment_muB": {"HSE06+D3(BJ)": 0.95, "rev-vdW-DF2": 0.0, "RPBE+D3(0)": 0.02}, "about_the_moments": "On so coarse a k-mesh a hybrid can give a sheet with little or no gap a false moment.", "about": "This is the lowest form that was found from starts near the plain cut. One whose atoms have hopped to other sites could be lower.", "largest_move_as_the_opening_relaxed_A": 1.67}, "free_gas": {"bonds_A": ["O–H 0.964", "O–H 0.964"], "moment_muB": 0}, "outcome": "In r²SCAN+rVV10 the path's images show no hump of over 0.02 eV, so no saddle was climbed. At the sheet's middle they still lie 0.05 eV over the relaxed well, on the quicker settings, so a gas that has settled there may meet a barrier of about that size.", "energies": {"well_over_the_free_gas_eV": {"r²SCAN+rVV10": -0.263, "HSE06+D3(BJ)": -0.192, "rev-vdW-DF2": -0.197, "RPBE+D3(0)": -0.178}}, "well": {"height_A": -1.85, "from_the_axis_A": 2.4, "tilt_degrees": 54, "own_bonds_A": ["O–H 0.965", "O–H 0.964"], "closest_contacts_A": ["H to F 2.11", "H to F 2.12"], "bader_charge_e": 0.01, "largest_move_of_a_sheet_atom_A": 0.04, "cell_moment_muB": {"HSE06+D3(BJ)": 0.95, "rev-vdW-DF2": 0.0, "RPBE+D3(0)": 0.01}, "about_the_moments": "On so coarse a k-mesh a hybrid can give a sheet with little or no gap a false moment."}, "path": {"about": "In r²SCAN+rVV10 on the quicker settings and the coarser mesh, with the smearing's entropy. Here energies count from the first image, in which the gas is already near the sheet, at about -0.07 eV from the free gas. The images include the saddles that were climbed. The others are only roughly relaxed, on springs, and can lie a few per cent over those. Of two humps that mirror each other only one was climbed.", "images_height_A": [4.58, 4.02, 3.48, 2.92, 2.44, 1.98, 1.55, 1.01, 0.39, -0.12, -0.56, -0.95, -1.31, -1.58, -1.77, -2.06, -2.4, -2.54, -2.87, -3.48, -4.03, -4.58], "images_eV": [0.0, -0.04, -0.09, -0.14, -0.16, -0.16, -0.15, -0.16, -0.17, -0.17, -0.18, -0.21, -0.21, -0.2, -0.22, -0.21, -0.18, -0.15, -0.12, -0.06, -0.01, 0.01], "images_tilt_degrees": [173, 160, 174, 162, 144, 132, 131, 118, 85, 57, 44, 23, 22, 30, 51, 63, 72, 75, 88, 81, 80, 83], "images_cell_moment_muB": [0.3, 0.2, 0.3, 0.2, 0.1, 0.2, 0.2, 0.2, 0.2, 0.2, 0.3, 0.2, 0.3, 0.4, 0.3, 0.2, 0.3, 0.3, 0.2, 0.2, 0.2, 0.3]}, "structures": {"about": "Cartesian positions in Å, from r²SCAN+rVV10, of the guest and then of 30 of the sheet's atoms about its way.", "cell": [[19.648, 0.0, 0.0], [-9.824, 17.016, 0.0], [0.0, 0.0, 14.0]], "empty": ["C -3.05 4.62 0.23", "C -1.84 4.01 0.53", "C 1.84 -4.02 -0.53", "C -0.60 4.66 0.37", "C 0.64 4.01 0.43", "C 3.15 2.56 -0.45", "C -6.76 -0.37 0.09", "C -4.31 -4.61 -0.03", "C -5.55 -2.50 0.07", "C -5.53 0.34 0.24", "C -4.40 -0.41 0.53", "C -5.53 1.77 0.18", "C -3.08 -3.89 0.08", "C -1.83 -4.61 -0.08", "C -4.34 -1.81 0.37", "C -3.15 -2.56 0.44", "C -4.38 2.53 -0.05", "C -4.30 3.90 0.18", "C -0.64 -4.01 -0.44", "C 0.60 -4.66 -0.37", "F -0.66 -2.74 -0.89", "F -2.04 -1.94 0.89", "F -3.31 0.21 1.01", "F -3.34 1.93 -0.65", "F -1.84 2.76 1.00", "F 0.66 2.74 0.88", "F 2.05 1.94 -0.90", "F 3.31 -0.21 -1.01", "F 3.34 -1.93 0.64", "F 1.84 -2.76 -1.01"], "well": ["O -2.40 -0.53 -1.91", "H -2.26 0.27 -1.38", "H -1.62 -1.07 -1.74", "C -3.06 4.62 0.24", "C -1.84 4.01 0.53", "C 1.84 -4.02 -0.54", "C -0.60 4.66 0.37", "C 0.64 4.01 0.43", "C 3.15 2.56 -0.45", "C -6.76 -0.37 0.09", "C -4.31 -4.61 -0.04", "C -5.55 -2.50 0.07", "C -5.53 0.33 0.23", "C -4.40 -0.42 0.51", "C -5.53 1.77 0.18", "C -3.08 -3.89 0.06", "C -1.83 -4.61 -0.10", "C -4.34 -1.81 0.37", "C -3.15 -2.56 0.42", "C -4.39 2.54 -0.05", "C -4.30 3.90 0.19", "C -0.64 -4.02 -0.46", "C 0.61 -4.67 -0.38", "F -0.65 -2.75 -0.92", "F -2.04 -1.94 0.86", "F -3.30 0.21 0.97", "F -3.34 1.95 -0.67", "F -1.83 2.75 0.99", "F 0.66 2.74 0.87", "F 2.05 1.94 -0.90", "F 3.31 -0.21 -1.02", "F 3.33 -1.93 0.64", "F 1.84 -2.76 -1.03"]}, "run_times": ["r²SCAN+rVV10 relaxations of the perfect sheet's unit in VASP, at eight lattice constants (2 atoms): 292 s on 8 vCPUs (AMD EPYC).", "starting structures, relaxed by the learned potential PET-MAD-S 1.6, 2 runs (122 atoms): 149 to 703 s each on 4 vCPUs (AMD EPYC).", "r²SCAN+rVV10 relaxation in VASP, with any trials of other spin states, 10 runs (122 to 125 atoms): 3,727 to 25,558 s each on 16 vCPUs (AMD EPYC, Intel Xeon).", "r²SCAN+rVV10 relaxation in VASP, with any trials of other spin states (3 atoms): 185 s on 8 vCPUs (AMD EPYC).", "a search for resting places and paths, by the learned potential PET-MAD-S 1.6 (125 atoms): 1,309 s on 8 vCPUs (Intel Xeon).", "r²SCAN+rVV10 relaxation of one image across its path, in VASP, 22 runs (125 atoms): 1,504 to 12,579 s each on 16 vCPUs (AMD EPYC, Intel Xeon).", "single points in VASP, with any trials of other spin states, by r²SCAN+rVV10, rev-vdW-DF2, RPBE+D3(0), 2 runs (122 to 125 atoms): 33,836 to 39,121 s each on 16 vCPUs (AMD EPYC).", "single points in VASP, with any trials of other spin states, by r²SCAN+rVV10, HSE06+D3(BJ), 2 runs (122 to 125 atoms): 31,202 to 32,765 s each on 32 vCPUs (AMD EPYC, Intel Xeon).", "the guest's vibrations by finite differences, in r²SCAN+rVV10, in VASP (3 atoms): 719 s on 8 vCPUs (AMD EPYC).", "single points in VASP, with any trials of other spin states, by r²SCAN+rVV10, rev-vdW-DF2, RPBE+D3(0) (3 atoms): 373 s on 8 vCPUs (Intel Xeon).", "single points in VASP, with any trials of other spin states, by r²SCAN+rVV10, HSE06+D3(BJ) (3 atoms): 269 s on 8 vCPUs (Intel Xeon).", "single points in VASP, with any trials of other spin states, by r²SCAN+rVV10 (3 atoms): 125 s on 8 vCPUs (AMD EPYC)."]}